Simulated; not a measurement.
{"formula": "SrTe", "space_group": "Fm-3m", "property": "the elastic constants, and the bulk, shear and Young's moduli", "method": {"name": "small strains, starting from the crystal as relaxed in PBEsol", "program": "our DFT code", "run_in": "PBEsol", "as_run": ["Our DFT code strained the relaxed crystal, in PBEsol."], "in_general": "The cell is strained slightly along each independent direction, its atoms are relaxed, and the elastic constants are read from the stresses, in the ground state's own method and magnetic order. The moduli are Hill's means for a dense polycrystal at 0 K. They say how a perfect crystal gives at first, and nothing of when it yields or breaks. Our DFT code, VASP or ABINIT gives the forces and stresses, and our own scripts fit the constants to them. Outside our DFT code they also relax the atoms, and they correct VASP's stress for its cutoff."}, "notes": ["Our DFT code strained the relaxed crystal, in PBEsol."], "structure": {"cell": {"a": 6.607}, "sites": [["Sr", "4a", 0, 0, 0], ["Te", "4b", 0.5, 0.5, 0.5]], "relaxed_in": "PBEsol", "starting_structure": "a calculated one from the Materials Project"}, "values": {"bulk_modulus_in_GPa": 36, "shear_modulus_in_GPa": 22, "Young's_modulus_in_GPa": 55}, "notes_on_the_results": {"notes": ["Elastic constants in GPa (atoms relaxed under strains of about 1%): C₁₁ = 86.6, C₁₂ = 10.5, C₄₄ = 14.9.", "A polycrystal, by Hill's mean: bulk modulus 35.8 GPa, shear modulus 21.9 GPa, Young's modulus 54.6 GPa, Poisson's ratio 0.25."]}, "run_times": {"this_calculation": ["Our DFT code, PBEsol relaxation in a fixed cell for the elastic constants, 2 runs (2 atoms, 6×6×6 k-mesh, 1 step): 2 s each on 4 vCPUs."]}}